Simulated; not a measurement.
{"formula": "Ti4Sn(PO4)6", "space_group": "R-3", "property": "electric field gradients and quadrupole couplings", "method": {"name": "r²SCAN", "program": "dft", "known_error": "In our tests on 74 crystals, 83 quadrupole couplings of various elements lay typically 10% from the measured ones, and within 25% four times in five, though small ones can be far off."}, "notes": ["The gradients are for atoms at rest. Vzz is the tensor's principal value of largest size. A coupling is the size of eQVzz/h, for the isotope's tabulated quadrupole moment Q (Stone, IAEA, INDC(NDS)-0833, 2021). A site's number counts its element's sites in the structure's order.", "Spin–orbit coupling is left out, which can move the gradients at and beside Sn. In our tests it moved some heavy elements' by next to nothing, and Bi's in Bi₂Se₃ by over half.", "The remaining notes are on the crystal's structure and ground state.", "The gap in r²SCAN is typically 20 to 30% too narrow, by our tests."], "values": {"sites": {"Ti1": {"Vzz_1e21_V_per_m2": -0.89, "asymmetry": 0.0, "Vzz_axis": "along c", "isotope": "49Ti", "quadrupole_coupling_size_MHz": 5.3, "highest_NQR_line_MHz": 1.14}, "Ti2": {"Vzz_1e21_V_per_m2": 0.77, "asymmetry": 0.0, "Vzz_axis": "along c", "isotope": "49Ti", "quadrupole_coupling_size_MHz": 4.6, "highest_NQR_line_MHz": 0.986}, "Sn": {"Vzz_1e21_V_per_m2": -9.6, "asymmetry": 0.0}, "P": {"Vzz_1e21_V_per_m2": 1.01, "asymmetry": 0.56}, "O1": {"Vzz_1e21_V_per_m2": 9.04, "asymmetry": 0.51, "isotope": "17O", "quadrupole_coupling_size_MHz": 5.6, "highest_NQR_line_MHz": 1.6}, "O2": {"Vzz_1e21_V_per_m2": 9.44, "asymmetry": 0.11, "isotope": "17O", "quadrupole_coupling_size_MHz": 5.84, "highest_NQR_line_MHz": 1.75}, "O3": {"Vzz_1e21_V_per_m2": 9.43, "asymmetry": 0.09, "isotope": "17O", "quadrupole_coupling_size_MHz": 5.84, "highest_NQR_line_MHz": 1.75}, "O4": {"Vzz_1e21_V_per_m2": 9.27, "asymmetry": 0.19, "isotope": "17O", "quadrupole_coupling_size_MHz": 5.74, "highest_NQR_line_MHz": 1.71}}}, "structure": {"cell": {"a": 8.359, "c": 22.544}, "sites": [["Ti", "6c", 0, 0, 0.1492], ["Ti", "6c", 0, 0, 0.3555], ["Sn", "3a", 0, 0, 0], ["P", "18f", 0.0037, 0.2856, 0.7479], ["O", "18f", 0.0102, 0.1855, 0.09], ["O", "18f", 0.0118, 0.8172, 0.194], ["O", "18f", 0.0684, 0.2169, 0.4013], ["O", "18f", 0.0729, 0.2158, 0.697]], "relaxed_in": "r²SCAN", "starting_structure": "a guess, made by putting other elements into another crystal's structure, and relaxing or resizing it with learned potentials"}, "ground_state": {"method": "r²SCAN", "program": "dft", "energy_above_hull_meV_per_atom": 0, "magnetic_order": "none"}, "run_times": {"this_property": ["r²SCAN single point with electric field gradients (35 atoms, 98 k-points): 10 s on 16 vCPUs (AMD EPYC)."]}}